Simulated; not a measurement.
{"formula": "AlSb", "space_group": "F-43m", "property": "a calculation that gave no result", "of": {"calculation": "a search for hops in a learned potential", "settings": {"ion": "Sb", "by": "interstitial"}}, "method": {"name": "a search for hops in a learned potential, for the crystal as relaxed in r²SCAN+rVV10", "program": "UPET 0.3.1, and the DFT code"}, "notes": ["The remaining notes are on the crystal's structure and ground state.", "The gap in r²SCAN+rVV10 is typically 20 to 30% too narrow, by our tests.", "With spin–orbit coupling a gap in r²SCAN+rVV10 is usually too narrow, so it needn't be nearer the real one than the gap without."], "structure": {"cell": {"a": 6.159}, "sites": [["Al", "4a", 0, 0, 0], ["Sb", "4c", 0.25, 0.25, 0.25]], "relaxed_in": "r²SCAN+rVV10", "starting_structure": "a measured one from the Crystallography Open Database"}, "ground_state": {"method": "r²SCAN+rVV10", "program": "dft", "energy_above_hull_meV_per_atom": 0, "magnetic_order": "none"}, "notes_on_the_results": {"notes": ["No barrier is given for interstitial Sb, since the learned potential PET-MAD lets the extra Sb bond to another, as a neutral atom would and an ion wouldn't, so it may have missed the ion's own hops. So DFT had no sound path to calculate. The search ran in the learned potential PET-MAD, in a supercell of 54 atoms that repeats every 13.1 Å, with the crystal's lattice held. The interstitial and its saddles were then relaxed again in a cell of 324 atoms (22.6 Å), whose energies are given. The potential has no notion of charge. The interstitial can rest in several forms. Form A is at (0.25, 0.25, 0.75), with 4 Al at 2.81 Å and 6 Sb at 3.17 Å. Form B, which is 0.08 eV higher, is at (0.13, 0.31, 0.69), with 2 Al at 2.62 to 3.06 Å and 3 Sb at 2.75 to 3.10 Å (1 atom of Al has moved 1.1 Å). Form C, which is 0.01 eV higher, is a pair of Sb atoms 2.75 Å apart that share one Sb site. Form D, which is 0.43 eV higher, is at (0.00, 0.00, 0.50), with 4 Sb at 2.89 Å and 6 Al at 3.11 to 3.14 Å. Energies are counted from the interstitial's lowest form. The interstitial's lowest hops are one from form C to form B, in which 2 atoms move together, by 1.73 and 1.48 Å, with its saddle at 0.31 eV (0.48 in the smaller cell); one from form C to form B, in which 2 atoms move together, by 1.91 and 1.48 Å, at 0.31 eV (0.48 in the smaller cell); one from form C to form C, in which 3 atoms move together, by 1.60, 1.49 and 1.48 Å, at 0.54 eV; one from form C to form D, in which 2 atoms move together, by 1.48 and 1.25 Å, at 0.55 eV; one from form B to form D, of 2.36 Å, at 0.67 eV. Of 11 candidate hops, 6 were followed to a saddle. As the potential relaxes them, without DFT, the hops that it followed to a saddle cross the crystal in all three directions at 0.31 eV, which fails a check and may be far off. That figure doesn't count as a value. Every barrier, place, length and energy here, but the perfect crystal's, comes from structures that the learned potential relaxed and DFT didn't. The potential's own figures are also in doubt, since the interstitial's forms shift against each other by 0.16 eV between supercells of 54 and 324 atoms. Within one search, any second potential only recalculates the energies, with no atom moved, and its figures aren't given here."]}, "run_times": {"this_calculation": ["The learned potential PET-MAD, relaxations and nudged elastic bands for an interstitial's hops (55 atoms, at least 6 paths, minima and saddles relaxed again with 325 atoms): 97 s on 16 vCPUs (Intel Xeon)."]}}